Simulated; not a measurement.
{"material": "amorphous SiO₂", "defect": "interstitial Mg", "method": "These results are calculated by density functional theory, in the hybrid HSE06 unless a key names another functional. The film is modelled by 6 periodic cells, with no surface, which were chosen from 12 for a low energy, a wide gap and few dangling bonds. First the learned potential PET-MAD-S 1.6 quenched them from the melt at about 80 K/ps, with springs to keep hot anions from pairing. r²SCAN then aged each by keeping whichever of over 100 local disturbances lowered it, and r²SCAN+rVV10 relaxed it to zero stress. Plain r²SCAN then relaxed its atoms once more. Each site is a random hollow of a cell. The film only relaxes about the defect, and isn't melted or annealed with it, so an impurity that was there during growth may be bonded otherwise. The search can move the defect by a bond or more, and to another place at each charge. Our plane-wave PAW DFT code relaxed each charge at fixed volume and spin, first in r²SCAN (500 eV) from distorted starts and from the neighbouring charges' structures, and then in HSE06 (450 eV) from the best of those, at the k-point (¼, ¼, ¼), with Γ too for the band edges. Spin–orbit coupling and zero-point motion are left out. Charged cells have Kumagai and Oba's correction, and vertical levels that of Gake et al., both in our own code, with the film's dielectric constants from perturbation theory in r²SCAN, at Γ in one to three of its cells.", "known_error": "In our tests, mostly on vacancies, H and main-group guests in oxides and nitrides, a site's thermodynamic level in HSE06 moved by 0.05 eV in VASP at the same structures (root mean square), by 0.2 in a cell four times as large, and by 0.2 with 60% more starts, which moved a mean of six sites by 0.1. Most hardly moved, and a few by 1 eV or more. Those starts moved HSE06's vertical levels by 0.4 eV, and formation energies in both HSE06 and r²SCAN by 0.2, apart from two sites in Si₃N₄. Where we compared them, HSE06's gaps of such cells lay from about 1.5 eV under measured ones (SiO₂ and AlN) to about 1 over (Nb₂O₅), so whether a level near an edge is in a real film's gap isn't settled.", "check_against_measurements": "In HSE06, eleven vertical levels in amorphous oxides were 0.9 eV from measured absorption, photoemission and detrapping energies (root mean square), which misses our bar of 0.6, though an absorption also has the attraction that these leave out. The error in a change was 1.2 eV, against 2.1 for predicting none. HSE06's thermodynamic levels in two silicate glasses failed against redox potentials in melts: under 80% of pairs were in order, and changes were worse than predicting none. A melt compensates each charge and these cells don't, and the errors follow the defect's charge, by about 1 eV for each unit.", "warnings": ["Some of these results are doubtful; see the notes after them."], "definitions": "A level is the Fermi level at which two relaxed charges are equal in energy, whatever barrier lies between them. A vertical level keeps the atoms of its first charge, and has no attraction between electron and hole. Each method's edges are its own highest filled and lowest empty levels of the same cell with nothing added. They can be tail states, and they and the film's own traps can lie on the miscoordinated atoms that a fast quench leaves. U is the level at which a charge gains an electron less that at which it loses one. It is given only at sites where every carrier is on or beside the defect, and the spin on the Mg changes in both steps with no bond between anions made or broken, so its mean needn't be the difference of the mean levels. A carrier counts as spread if under about half of it lies in a sphere of 15 atoms' volume. So small a cell can't hold a shallow, hydrogen-like state. A state with no unpaired electron is spin-restricted. Each method has its own state of each charge, which is the lowest that it found, except that one with a spread carrier has to be 0.7 eV lower to count, and one with a carrier trapped elsewhere 0.5 eV. Charges that weren't tried can be lower, as the film itself can trap further carriers. A bond is any contact within 0.45 Å of the covalent radii's sum that no third atom bridges at over 80°. Formation energies have the Fermi level at the method's own valence edge, and exchange atoms with hcp Mg. They leave out what the glass itself gained, where undoing the defect shows a gain. If the Mg held all the change, its formal valence would be the charge.", "charges_tried": ["+2", "+1", "0"], "sites": 6, "levels": [{"charges": "+2/+1", "above_valence_edge_in_hse06_ev": {"mean": 4.23, "standard_deviation": 0.38, "sites": 6}, "below_conduction_edge_in_hse06_ev": {"mean": 3.26, "standard_deviation": 0.37, "sites": 6}, "above_valence_edge_by_site_in_hse06_ev": [4.52, 4.58, 4.2, 3.53, 4.43, 4.12], "above_valence_edge_in_r2scan_ev": {"mean": 3.34, "standard_deviation": 0.39, "sites": 6}}, {"charges": "+1/0", "above_valence_edge_in_hse06_ev": {"mean": 4.76, "standard_deviation": 0.25, "sites": 6}, "below_conduction_edge_in_hse06_ev": {"mean": 2.73, "standard_deviation": 0.26, "sites": 6}, "above_valence_edge_by_site_in_hse06_ev": [4.87, 4.69, 4.51, 4.54, 5.2, 4.78], "above_valence_edge_where_all_carriers_are_on_or_beside_the_defect_in_hse06_ev": {"mean": 4.68, "standard_deviation": 0.16, "sites": 5}, "above_valence_edge_in_r2scan_ev": {"mean": 4.04, "standard_deviation": 0.22, "sites": 6}, "notes_on_hse06": ["At 1 of the 6 sites a carrier lies mainly on the film's atoms beyond the defect's first neighbours at charge 0, in a trap that the film has anyway or that the defect made."]}], "vertical_levels": [{"from_charge": "+2", "to_charge": "+1", "above_valence_edge_in_hse06_ev": {"mean": 5.66, "standard_deviation": 0.48, "sites": 6}, "below_conduction_edge_in_hse06_ev": {"mean": 1.84, "standard_deviation": 0.44, "sites": 6}, "above_valence_edge_by_site_in_hse06_ev": [6.36, 6.08, 5.47, 5.04, 5.51, 5.48]}, {"from_charge": "+1", "to_charge": "+2", "above_valence_edge_in_hse06_ev": {"mean": 2.28, "standard_deviation": 0.43, "sites": 6}, "below_conduction_edge_in_hse06_ev": {"mean": 5.21, "standard_deviation": 0.45, "sites": 6}, "above_valence_edge_by_site_in_hse06_ev": [2.07, 2.17, 2.43, 1.83, 3.07, 2.11]}, {"from_charge": "+1", "to_charge": "0", "above_valence_edge_in_hse06_ev": {"mean": 6.37, "standard_deviation": 0.17, "sites": 6}, "below_conduction_edge_in_hse06_ev": {"mean": 1.13, "standard_deviation": 0.2, "sites": 6}, "above_valence_edge_by_site_in_hse06_ev": [6.29, 6.23, 6.49, 6.19, 6.65, 6.35]}, {"from_charge": "0", "to_charge": "+1", "above_valence_edge_in_hse06_ev": {"mean": 2.99, "standard_deviation": 0.83, "sites": 5}, "below_conduction_edge_in_hse06_ev": {"mean": 4.52, "standard_deviation": 0.81, "sites": 5}, "above_valence_edge_by_site_in_hse06_ev": [3.7, 3.14, 1.56, 3.13, null, 3.39], "notes_on_hse06": ["At 1 of the 6 sites there is no value, as a carrier lay away from the defect, the orbital nearest the gap wasn't the defect's, the changed state wasn't found on it, or a calculation failed. The mean leaves such sites out."]}], "u_by_charge_in_hse06_ev": {"+1": {"mean": 0.49, "standard_deviation": 0.35, "sites": 5}}, "states_in_hse06": [{"charge": "+2", "sites_where_it_is_the_lowest_of_the_charges_tried_somewhere_in_the_gap": 6, "sites_by_unpaired_electrons": {"0": 6}, "bonds_of_the_added_Mg": {"O": {"mean_number": 4.3, "mean_length_angstrom": 2.1}}, "formation_energy_in_r2scan_ev": {"mean": -5.7, "standard_deviation": 0.42, "sites": 6}}, {"charge": "+1", "sites_by_where_its_carriers_lie": {"on or beside the defect": 6}, "sites_where_it_is_the_lowest_of_the_charges_tried_somewhere_in_the_gap": 6, "sites_by_unpaired_electrons": {"1": 6}, "sites_by_element_with_most_spin": {"Mg": 6}, "spin_on_the_added_Mg_where_the_state_has_unpaired_electrons": {"mean": 0.71, "standard_deviation": 0.06, "sites": 6}, "bonds_of_the_added_Mg": {"O": {"mean_number": 2.7, "mean_length_angstrom": 2.24}}, "formation_energy_in_r2scan_ev": {"mean": -2.36, "standard_deviation": 0.1, "sites": 6}}, {"charge": "0", "sites_by_where_its_carriers_lie": {"on or beside the defect": 5, "some trapped elsewhere in the film": 1}, "sites_where_it_is_the_lowest_of_the_charges_tried_somewhere_in_the_gap": 6, "sites_by_unpaired_electrons": {"0": 6}, "the_guests_spin_and_bonds_are_of": "the 5 of these sites with no carrier elsewhere", "bonds_of_the_added_Mg": {"O": {"mean_number": 0.4, "mean_length_angstrom": 1.91}, "Si": {"mean_number": 0.2, "mean_length_angstrom": 2.49}}, "formation_energy_in_r2scan_ev": {"mean": 1.68, "standard_deviation": 0.29, "sites": 6}}], "film": {"cells": 6, "atoms_in_a_cell": {"O": 72, "Si": 36}, "atoms_of_all_its_cells_by_number_of_bonds_in_r2scan": {"O": {"2": 432}, "Si": {"4": 216}}, "density_in_r2scan_rvv10_g_per_cm3": 2.26, "static_dielectric_constant_in_r2scan": 3.8, "electronic_dielectric_constant_in_r2scan": 2.14, "gap_in_hse06_ev": 7.49, "gap_in_r2scan_ev": 6.37, "cells_found_to_trap_one_hole_stably_with_nothing_added_in_hse06": "2 of 6", "cells_found_to_trap_one_electron_stably_with_nothing_added_in_hse06": "1 of 6"}, "notes_on_the_results": {"warnings": ["HSE06 often shares a hole between two O in silica, as at five of our six sites of Al there, where spin resonance finds it on one."]}, "run_times": ["a batch of r²SCAN relaxations in our DFT code, 102 runs (108 to 109 atoms): 13 to 658 s each on 16 vCPUs (AMD EPYC, Intel Xeon).", "a batch of r²SCAN single points in our DFT code, 6 runs (108 atoms): 9 to 12 s each on 16 vCPUs (AMD EPYC).", "a batch of HSE06 relaxations in our DFT code, 34 runs (108 to 109 atoms): 38 to 465 s each on 16 vCPUs (AMD EPYC).", "a batch of HSE06 single points in our DFT code, 12 runs (108 to 109 atoms): 28 to 616 s each on 16 vCPUs (AMD EPYC)."]}